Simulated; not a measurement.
{"formula": "Li2TlScCl6", "space_group": "R-3", "property": "electric field gradients and quadrupole couplings", "method": {"name": "r²SCAN+rVV10", "program": "dft", "known_error": "In our tests on 74 crystals, 83 quadrupole couplings of various elements lay typically 10% from the measured ones, and within 25% four times in five, though small ones can be far off."}, "notes": ["The gradients are for atoms at rest. Vzz is the tensor's principal value of largest size. A coupling is the size of eQVzz/h, for the isotope's tabulated quadrupole moment Q (Stone, IAEA, INDC(NDS)-0833, 2021).", "Spin–orbit coupling is left out, which can move the gradients at and beside Tl. In our tests it moved some heavy elements' by next to nothing, and Bi's in Bi₂Se₃ by over half.", "We haven't compared a gradient at Tl with measurement, so the known error doesn't cover it.", "The remaining notes are on the crystal's structure and ground state.", "The gap of a halide in r²SCAN+rVV10 is typically 25 to 35% too narrow, by our tests."], "values": {"sites": {"Li": {"Vzz_1e21_V_per_m2": 0.006, "asymmetry": 0.0, "isotope": "7Li", "quadrupole_coupling_size_MHz": 0.006, "highest_NQR_line_MHz": 0.003}, "Tl": {"Vzz_1e21_V_per_m2": -9.41, "asymmetry": 0.0}, "Sc": {"Vzz_1e21_V_per_m2": 0.35, "asymmetry": 0.0, "isotope": "45Sc", "quadrupole_coupling_size_MHz": 1.84, "highest_NQR_line_MHz": 0.394}, "Cl": {"Vzz_1e21_V_per_m2": 4.17, "asymmetry": 0.25, "Vzz_axis": "towards a neighbouring Sc", "isotope": "35Cl", "quadrupole_coupling_size_MHz": 8.24, "highest_NQR_line_MHz": 4.16}}}, "structure": {"cell": {"a": 6.334, "c": 22.45}, "sites": [["Li", "6c", 0, 0, 0.1703], ["Tl", "3a", 0, 0, 0], ["Sc", "3b", 0, 0, 0.5], ["Cl", "18f", -0.0025, 0.3236, 0.5623]], "relaxed_in": "r²SCAN+rVV10", "starting_structure": "a calculated one from the Alexandria database"}, "ground_state": {"method": "r²SCAN+rVV10", "program": "dft", "energy_above_hull_meV_per_atom": 26, "magnetic_order": "none"}, "notes_on_the_results": {"notes": ["By Löwdin's projections, Cl's p orbital along the axis of Vzz holds 1.79 electrons, and the two across it 1.89 each on average. These counts move charge from anions to cations, so they compare only between sites with like neighbours, and to about 0.03 electron. In our tests an imbalance of under 0.2 electron followed the gradient poorly."]}, "run_times": {"this_property": ["r²SCAN+rVV10 single point with electric field gradients (10 atoms, 196 k-points): 34 s on 4 vCPUs (Intel Xeon).", "r²SCAN+rVV10 single point (10 atoms, 196 k-points): 52 s on 4 vCPUs (Intel Xeon).", "Together these used 5.7 vCPU-minutes."]}}